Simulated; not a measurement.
{"formula": "AgZnGaSe3", "space_group": "Cm", "property": "barrier to an ion's migration", "of": {"ion": "Ag", "charge": 1, "mechanism": "vacancy", "path": "the easiest"}, "method": {"name": "HSE06 in a supercell, on paths from nudged elastic bands in the learned potential PET-MAD", "program": "The DFT code, with UPET 0.3.1 and ASE 3.30 for the paths", "known_error": "In our tests on 21 barriers of charged defects in insulators, nearly all of them vacancies, HSE06 missed the measured one by 0.16 eV on average and was too low in 17, where r²SCAN missed by 0.13 eV."}, "notes": ["The barrier is the least energy, above the lowest form of one isolated vacancy, at which the hops that were found join into an endless path. The energy to make the vacancy, its binding to other defects, and zero-point motion are left out.", "The supercell has 48 atoms and repeats every 9.9 Å, with the crystal's lattice held. The vacancy is made by removing Ag⁺, against a uniform background charge, so no polaron goes with it. The lattice is r²SCAN+rVV10's, and HSE06's own could give another barrier. Nothing is added to HSE06 for the dispersion forces that the ground state's method has. The potential has no notion of charge, so its own energies may be those of another charge.", "The potential's own figures and the size corrections come from structures that the learned potential PET-MAD relaxed and DFT didn't. The potential was trained on r²SCAN, and has no notion of charge.", "Each energy has its own size correction, for the strain between the defect and its periodic copies, which the potential finds in a cell of 288 atoms.", "HSE06 samples the supercell's whole zone with a mesh of 9 k-points.", "The search follows a limited number of forms and hops, and can miss a lower path.", "Fixed settings of the search for hops, unless a run says otherwise: BFGS relaxes the defect's forms to 0.015 eV/Å or for 150 steps, whichever comes first. Each hop is first relaxed halfway along, in up to 5 of the roomiest ways past the atoms in between. Only hops that may bear on a barrier, and a few more, get a band, by one of those ways. Another way gets one only if its middle lies below that band's top, so a lower way can be missed. A band starts with 5 to 9 images between its ends, and has springs of 1 eV/Å² and the improved tangent. FIRE moves it to 0.3 eV/Å or for 25 steps, and then, with its top image climbing and looser limits for the others, to 0.04 eV/Å or for 80 steps. A band that passes a resting place is split there. A top image that hasn't settled is then moved on its own, by BFGS. A hop is given up if its ends relax to other places, if over 0.12 eV/Å is left on its top image, or if an atom jumps over 2.2 Å between images. In a larger cell BFGS relaxes each form and saddle to 0.01 eV/Å or for 110 steps, with a saddle kept from moving along its unstable mode, or along its band if none is found. It counts as lost there if its fastest atom's distance to one of its 4 nearest neighbours changes by over 0.3 Å. Any band still running 120 minutes into the search is stopped, and so is any relaxation at 180 minutes.", "Fixed settings of the denser bands in PET-MAD: up to 12 hops that still have no saddle, and may decide the easiest path or the barrier that was asked for, get such bands from two starts, and keep the lower. Those have 7 to 35 images between their ends, whatever number the run has set, and springs of 5 eV/Å². FIRE moves them whole for up to 250 steps, and only then do their top images climb, by BFGS. They are given up 220 minutes into the search, and in this potential the search's other two limits on time are 180 minutes longer than usual.", "Fixed settings of DFT's correction of a hop: it takes up to 10 quasi-Newton steps, which start from the potential's force constants and move no atom over 0.2 Å. They end once the next is predicted to change the energy by under 0.02 eV, or 0.06 after the last that is allowed, and that change is added. A saddle whose first forces reach 0.15 eV/Å (rms) is also tested by a step off it, if any step is left. HSE06 takes its own such steps after the semilocal functional's, from that one's geometry and force constants wherever it has settled the cell.", "The remaining notes are on the crystal's structure and ground state.", "r²SCAN+rVV10 puts Cu's and Ag's filled d levels too high, so such a compound's gap is typically 0.6 to 1.1 eV too narrow, and can close."], "structure": {"cell": {"a": 13.524, "b": 3.984, "c": 5.9, "beta": 116.03}, "sites": [["Ag", "2a", 0, 0, 0], ["Zn", "2a", 0.3318, 0, 0.345], ["Ga", "2a", 0.6635, 0, 0.6589], ["Se", "2a", 0.1752, 0, 0.9169], ["Se", "2a", 0.4972, 0, 0.2873], ["Se", "2a", 0.8212, 0, 0.5713]], "relaxed_in": "r²SCAN+rVV10", "starting_structure": "a calculated one, made by putting other elements into a structure from the Materials Project or the Crystallography Open Database and relaxing it with the learned potential PET-OMat"}, "values": {"barrier_eV": 0.65, "path_crosses_the_crystal": "along b", "hops_calculated_in_DFT": [{"between": "two Ag sites", "length_Å": 3.98, "direction": "along b", "saddle_above_the_lowest_form_eV": 0.65}], "neighbours_of_the_moving_ion": {"at_the_limiting_saddle": "5 Se at 2.54 to 2.96 Å and 1 Zn at 3.01 Å", "nearest_other_atom_there": "Ga at 3.16 Å", "nearest_Se_there_had_they_not_moved": "2.39 to 3.09 Å", "nearest_Se_when_it_is_on_its_lattice_site": "4 at 2.62 Å"}, "size_correction_in_the_barrier_eV": -0.01, "by_the_learned_potential_alone": {"barrier_eV": 0.66, "energies_along_the_limiting_hop_without_size_correction_eV": [0.0, 0.12, 0.38, 0.59, 0.67, 0.61, 0.4, 0.13, 0.0], "limiting_hop_bows_by_Å": 0.8}}, "ground_state": {"method": "r²SCAN+rVV10", "program": "dft", "energy_above_hull_meV_per_atom": 21, "magnetic_order": "none"}, "notes_on_the_results": {"notes": ["For the vacancy, DFT's energy is that of a structure which the potential relaxed and DFT didn't, since DFT's forces on it were already small.", "For comparison, r²SCAN+rVV10 by the DFT code puts the limiting saddle 0.60 eV above the same form of the vacancy, with the same correction for the cell's size, where HSE06 has 0.65. r²SCAN+rVV10's forces were already small for the vacancy and the saddle, which it left as the potential had relaxed them.", "On the vacancy as the potential had relaxed it, HSE06 found forces of 0.09 eV/Å (rms), for which the change from relaxing, under 0.02 eV, was only estimated. On the saddle as the potential had relaxed it, HSE06 found forces of 0.09 eV/Å (rms), and took 1 step, which moved atoms by up to 0.03 Å.", "Of 2 candidate hops, the potential has a finished band for each. With no correction for the cell's size, it has the limiting hop's top at 0.67 eV. The lowest hop that this calculation left to the potential is one of 5.90 Å along c, with its top at 1.43 eV.", "In the supercell the potential has 0.67 eV for the saddle that limits its own easiest path, and on the same structures, with no atom moved, a second potential, PET-OMat, has 0.63 eV."]}, "run_times": {"this_property": ["HSE06 single point (6 atoms, 72 k-points): 15 s on 16 vCPUs (AMD EPYC).", "HSE06 single point, 3 runs (47 atoms, 9 k-points, charged cell): 77 to 93 s each on 32 vCPUs (AMD EPYC), summing to 4.2 min.", "r²SCAN+rVV10 single point (6 atoms, 72 k-points): 11 s on 4 vCPUs (AMD EPYC).", "r²SCAN+rVV10 single point, 2 runs (47 atoms, 9 k-points, charged cell): 18 to 21 s each on 16 vCPUs (AMD EPYC).", "The learned potential PET-MAD, relaxations and nudged elastic bands for a vacancy's hops, then single points of the smaller cell in PET-OMat (47 atoms, at least 2 paths, minima and saddles relaxed again with 287 atoms): 76 s on 16 vCPUs (AMD EPYC).", "The learned potential PET-MAD, finite-difference Hessian to precondition DFT's steps, 2 runs (47 atoms): 41 to 43 s each on 4 vCPUs (AMD EPYC).", "Together these used 2.9 vCPU-hours."]}}